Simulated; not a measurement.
{"formula": "C10H4O2S4", "space_group": "P-1", "property": "spin–orbit splittings at the band edges", "method": {"name": "r²SCAN with spin–orbit coupling", "program": "dft", "known_error": "In our tests on 11 semiconductors with no atom heavier than tellurium, r²SCAN's split-off energies were typically 5% under the measured ones (in Carrier and Wei, arXiv:cond-mat/0403409), while its gaps are usually too narrow, and its spin splittings have had only one test against measurement (Sakano et al., arXiv:1205.3005)."}, "notes": ["The bands, and so the gap, were made self-consistent with spin–orbit coupling, with no atom moved.", "The crystal has an inversion, which with time reversal keeps every level twofold, so no band's spins are split.", "Coordinates of k are in the reciprocal axes of the conventional cell."], "caution": "The crystal's structure or ground state is in some doubt; see the notes after the results.", "structure": {"cell": {"a": 7.101, "b": 8.164, "c": 9.364, "alpha": 82.61, "beta": 79.94, "gamma": 70.72}, "sites": [["C", "2i", 0.2224, 0.4179, 0.3132], ["C", "2i", 0.2252, 0.2855, 0.2321], ["C", "2i", 0.2352, 0.5755, 0.2434], ["C", "2i", 0.2372, 0.311, 0.0816], ["C", "2i", 0.2457, 0.6027, 0.0928], ["C", "2i", 0.2454, 0.4703, 0.0116], ["C", "2i", 0.2558, 0.7714, 0.0201], ["C", "2i", 0.2527, 0.8022, 0.8604], ["C", "2i", 0.2569, 0.4982, 0.8522], ["C", "2i", 0.2653, 0.6693, 0.7803], ["H", "2i", 0.2123, 0.3972, 0.4307], ["H", "2i", 0.2184, 0.1609, 0.285], ["H", "2i", 0.2381, 0.6799, 0.3029], ["H", "2i", 0.2411, 0.2076, 0.0184], ["O", "2i", 0.266, 0.8869, 0.0871], ["O", "2i", 0.2585, 0.3858, 0.7765], ["S", "2i", 0.1459, 0.0642, 0.6114], ["S", "2i", 0.2487, 0.0168, 0.8078], ["S", "2i", 0.279, 0.6587, 0.593], ["S", "2i", 0.3645, 0.8681, 0.4991]], "relaxed_in": "r²SCAN+rVV10", "starting_structure": "a measured one from the Crystallography Open Database"}, "values": {"r²SCAN_gap_without_the_coupling_eV": 1.07, "r²SCAN_gap_with_the_coupling_eV": 1.07, "valence_top_at": "zone-boundary point k = (0, 0, 0.5)", "conduction_bottom_at": "near k = (0.13, 0.28, −0.39)", "valence_spin_splitting_meV": 0, "valence_spin_splitting_coefficient_α_eV_Å": 0, "conduction_spin_splitting_meV": 0, "conduction_spin_splitting_coefficient_α_eV_Å": 0}, "ground_state": {"method": "r²SCAN+rVV10", "program": "dft", "energy_above_hull_meV_per_atom": 259, "magnetic_order": "none"}, "notes_on_the_results": {"notes": ["Without the coupling, neither edge is a threefold level that lies clear of the other bands, so no split-off energy is given.", "The remaining notes are on the crystal's structure and ground state.", "In our tests on crystals of molecules, so narrow a gap in r²SCAN+rVV10 was typically 25 to 40% narrower than HSE06's, which may itself be too narrow."]}, "run_times": {"this_property": ["r²SCAN single point, 2 runs (40 atoms): 12 s (24 k-points) and 20 s (90 k-points) on 16 vCPUs (Intel Xeon).", "r²SCAN single point with band energies, 3 runs (40 atoms, 24 k-points): from 10 s (bands at 15 k-points) to 30 s (bands at 94 k-points) on 16 vCPUs (Intel Xeon), summing to 62 s.", "r²SCAN+SOC single point with band energies (40 atoms, 24 k-points, with a search for the band edges over many further k-points): 37 s on 16 vCPUs (Intel Xeon).", "Together these used 35 vCPU-minutes."]}}